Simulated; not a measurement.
{"material": "GaN with Mg on 8.33% of the cation sites and Nb on 4.17% of the cation sites, stress-free", "series": ["GaN with 2n Mg on cation sites and n Nb on cation sites, in a cell of 48 formula units, stress-free: the number n changes", "GaN with 4 X on cation sites and 2 Nb on cation sites, in a cell of 48 formula units, stress-free: the element X changes", "GaN with 4 Mg on cation sites and 2 X on cation sites, in a cell of 48 formula units, stress-free: the element X changes"], "method": "Plane-wave PAW DFT in our DFT code, with static nuclei, in a neutral periodic cell of 48 formula units, Ga42Mg4Nb2N48. Structures were searched with the learned potential PET-MAD, which also proposed the steps, and relaxed on r²SCAN+rVV10's forces at the k-point (¼, ¼, ¼). Values in r²SCAN, PBEsol and LDA are each relaxed again in that functional, on its own lattice, and HSE06's are single points on the r²SCAN+rVV10 structures. Energies, gaps and charges are taken on four k-points that include Γ, after a search for lower electronic states, which also tries spin in the main method, and in the others if the gap is narrow. A gap is between the last filled and the first empty level there, a defect's included. The smooth cutoff is centred at 570 eV, or 510 eV in HSE06. The cell's size and c/a are free, and it keeps its hexagonal shape. The cations are in one fixed quasi-random arrangement. Coordinations are Hoppe's effective ones, with their weighted bond lengths. The dopants' and vacancies' sites aren't searched again in the reversed state, so it can differ in energy. Uniform reversal is a climbing elastic band on which the columns of atoms along c are held in step. The atoms are otherwise free. A barrier is its top over the starting state. That top wasn't tested for a second unstable direction, so a lower way may lie beside it. The polarisation is half the charge that a reversal moves along c, by Berry phases. Those phases, and the images' and the reversed state's energies, are at (¼, ¼, ¼). The steepest slope is the field along c at which the band's own path would run downhill throughout. Nothing is relaxed in a field, so it only estimates the intrinsic coercive field. Real films switch by nuclei and moving walls, at lower fields. The free path holds no atoms, and its barrier depends on the cell's size. It was searched with PET-MAD, on which its way between the saddles rests. The other methods have only the saddle that is highest in the main one.", "known_errors": ["The checks against measurements give mean differences, for r²SCAN+rVV10 unless another method is named. Our marks were set beforehand. A value's is in brackets, and changes between compositions or stresses have to be within 50% of their size, with 80% going the right way.", "The polarisation, against the remanent one of AlScN, AlBN, AlYN, AlGdN, GaScN and ZnMgO films: 7% off on 15 values (mark 10%); the changes are 37% off; 6 of 6 go the right way. This met our marks.", "The steepest slope of a uniform reversal's energy against its polarisation, in stress-free cells, against alloy films' coercive fields: 4.0 times as large on 9 values (mark 50%). This missed our marks. In clamped AlScN it's 6 times. Films switch by nuclei and moving walls.", "That slope's relative changes, against those of coercive fields: the changes are 39% off; 12 of 14 go the right way. This met our marks.", "Barriers have no measured values. Other dopants weren't checked, nor the effects of vacancies.", "VASP's r²SCAN+rVV10 differs by 1% on 6 barriers (of 228 meV per formula unit on average).", "In undoped crystals, on 24 barriers (of 409 meV per formula unit on average), the differences from the RPA are 3% for r²SCAN+rVV10, 4% for r²SCAN, 8% for PBEsol, 4% for LDA and 2% for HSE06.", "The free path is searched twice, the second time harder, and the lower sound one is kept. ", "Our DFT code warns that the Berry phases' mesh is coarse, but 2×2×4 k-points changed 7 polarisations by 0.2% at most.", "Another quasi-random arrangement of the dopants changed 12 uniform barriers by 4% on average, and 19 meV per formula unit at most."], "starting_state": {"r²SCAN+rVV10": {"a_A": 3.204, "c_A": 5.191, "c_over_a": 1.62, "mean_u": 0.3779, "least_and_most_buckling_of_a_column_A": [0.57, 0.66], "volume_per_cation_site_A3": 23.07, "by_element": {"Ga": {"coordination": 4.0, "bond_A": 1.946, "bader_charge_e": 1.66}, "Mg": {"coordination": 4.0, "bond_A": 2.043, "bader_charge_e": 1.7}, "Nb": {"coordination": 3.9, "bond_A": 1.945, "bader_charge_e": 2.37}, "N": {"coordination": 4.0, "bond_A": 1.954, "bader_charge_e": -1.69}}}, "gap_eV": {"r²SCAN+rVV10": 2.32, "HSE06": 3.19}}, "uniform_reversal": {"by the layered hexagonal structure": {"motion": "Each buckled layer flattens, and buckles the other way.", "barrier_meV_per_formula_unit": {"r²SCAN+rVV10": 389.1, "r²SCAN": 396.3, "PBEsol": 368.6, "LDA": 381.4, "HSE06": 391.6}, "polarisation_uC_per_cm2": {"r²SCAN+rVV10": 130.6, "r²SCAN": 130.1, "PBEsol": 130.3, "LDA": 133.0}, "steepest_slope_as_a_field_there_and_back_MV_per_cm": {"r²SCAN+rVV10": [33.6, 34.7], "r²SCAN": [33.6, 34.5], "PBEsol": [32.4, 33.0], "LDA": [33.2, 34.5]}, "reversed_state's_energy_meV_per_formula_unit": {"r²SCAN+rVV10": 3.6, "r²SCAN": 3.6, "PBEsol": 3.4, "LDA": 3.5}, "r²SCAN+rVV10": {"anions'_mean_travel_against_the_cations_A": 1.267, "effective_charge_of_an_anion_over_that_travel_e": -2.97, "images": {"charge_switched_uC_per_cm2": [0.0, 6.7, 17.6, 35.4, 62.0, 95.2, 132.6, 167.6, 199.5, 225.4, 243.3, 254.5, 261.3], "energy_meV_per_formula_unit": [0.0, 19.6, 72.3, 153.3, 255.6, 349.7, 389.5, 354.0, 265.0, 163.4, 80.5, 24.7, 3.6], "largest_force_left_eV_per_A": 0.08}}, "top": {"r²SCAN+rVV10": {"a_A": 3.334, "c_A": 4.666, "c_over_a": 1.4, "mean_u": 0.5014, "least_and_most_buckling_of_a_column_A": [-0.01, 0.0], "volume_per_cation_site_A3": 22.45, "by_element": {"Ga": {"coordination": 3.6, "bond_A": 1.948, "bader_charge_e": 1.7}, "Mg": {"coordination": 4.2, "bond_A": 2.081, "bader_charge_e": 1.71}, "Nb": {"coordination": 4.0, "bond_A": 1.973, "bader_charge_e": 2.39}, "N": {"coordination": 3.7, "bond_A": 1.958, "bader_charge_e": -1.73}}}, "gap_eV": {"r²SCAN+rVV10": 1.85, "HSE06": 2.65}}}}, "lowest_free_path_found": {"search": "PET-MAD relaxed 10 paths, towards 1 reversed state. The one that was kept, by its r²SCAN+rVV10 top, began as the route by the layered hexagonal structure, taken by single columns. It has 22 high summits in PET-MAD, of which r²SCAN+rVV10 refined 1.", "barrier_meV_per_formula_unit": {"r²SCAN+rVV10": 111.1, "r²SCAN": 105.6, "PBEsol": 104.2, "LDA": 110.9, "HSE06": 102.1}, "r²SCAN+rVV10": {"barrier_eV_per_cell": 5.33, "barrier_over_the_lowest_uniform_one": 0.29, "columns_at_the_top": {"under a fifth of the way": 7, "on their way": 1, "over four fifths of the way": 16}}, "top": {"r²SCAN+rVV10": {"a_A": 3.221, "c_A": 5.25, "c_over_a": 1.63, "mean_u": 0.5468, "least_and_most_buckling_of_a_column_A": [-0.69, 0.7], "volume_per_cation_site_A3": 23.59, "by_element": {"Ga": {"coordination": 3.9, "bond_A": 1.943, "bader_charge_e": 1.67}, "Mg": {"coordination": 3.9, "bond_A": 2.038, "bader_charge_e": 1.7}, "Nb": {"coordination": 3.9, "bond_A": 1.945, "bader_charge_e": 2.36}, "N": {"coordination": 3.9, "bond_A": 1.95, "bader_charge_e": -1.7}}}, "gap_eV": {"r²SCAN+rVV10": 1.95, "HSE06": 2.79}}}, "changes": {"from": "GaN, stress-free", "the barrier to uniform reversal by the layered hexagonal structure, in meV per formula unit": {"r²SCAN+rVV10": -101.1, "r²SCAN": -99.1, "PBEsol": -99.5, "LDA": -105.6, "HSE06": -98.1, "methods_agree_on_the_sign": "yes"}, "the barrier on the lowest free path found, in meV per formula unit": {"r²SCAN+rVV10": -15.1, "r²SCAN": -14.4, "PBEsol": -14.3, "LDA": -15.7, "HSE06": -14.3, "methods_agree_on_the_sign": "yes"}, "the polarisation that reverses by the layered hexagonal structure, in μC/cm²": {"r²SCAN+rVV10": -3.6, "r²SCAN": -3.4, "PBEsol": -3.4, "LDA": -3.6, "methods_agree_on_the_sign": "yes"}}, "r²SCAN+rVV10_structure_at_the_top_by_the_layered_hexagonal_structure": {"cell_A": [[10.001, 0.0, 0.0], [0.0, 11.548, 0.0], [0.0, 0.0, 9.331]], "fractional_positions": {"Ga": "0.0029 0.0010 0.9696; 0.1693 0.2501 0.9681; 0.0014 0.1652 0.2164; 0.1668 0.4154 0.2284; 0.9971 0.0009 0.4685; 0.1635 0.2497 0.4696; 0.9977 0.1686 0.7218; 0.1601 0.4136 0.7089; 0.0010 0.4972 0.9789; 0.1668 0.7534 0.9807; 0.0048 0.6651 0.2160; 0.1690 0.9207 0.2280; 0.9952 0.4975 0.4591; 0.1607 0.7523 0.4579; 0.9982 0.6614 0.7225; 0.1643 0.9198 0.7101; 0.3329 0.0015 0.9670; 0.4979 0.2494 0.9585; 0.3343 0.1684 0.2291; 0.4990 0.4120 0.2290; 0.5031 0.2501 0.4795; 0.3326 0.1642 0.7091; 0.3331 0.4979 0.9792; 0.4992 0.7541 0.9647; 0.3313 0.6650 0.2264; 0.4970 0.9212 0.2284; 0.5048 0.7533 0.4743; 0.5022 0.9224 0.7100; 0.6654 0.9998 0.9714; 0.8324 0.2494 0.9809; 0.6643 0.1642 0.2164; 0.6711 0.0001 0.4669; 0.8325 0.2488 0.4570; 0.6690 0.1656 0.7217; 0.8374 0.4139 0.7217; 0.6647 0.4969 0.9491; 0.8370 0.7521 0.9602; 0.8357 0.9186 0.2157; 0.6690 0.4964 0.4896; 0.8372 0.7515 0.4784; 0.6733 0.6683 0.7202; 0.8349 0.9202 0.7223", "Mg": "0.3328 0.0012 0.4711; 0.4975 0.4142 0.7107; 0.3325 0.4981 0.4579; 0.8321 0.4143 0.2165", "Nb": "0.3285 0.6671 0.7120; 0.6660 0.6657 0.2178", "N": "0.0026 0.9986 0.2162; 0.1665 0.2501 0.2180; 0.9984 0.1649 0.4700; 0.1567 0.4142 0.4717; 0.9987 0.0015 0.7235; 0.1659 0.2483 0.7214; 0.0006 0.1674 0.9696; 0.1686 0.4168 0.9667; 0.0070 0.5033 0.2150; 0.1698 0.7517 0.2200; 0.9989 0.6647 0.4708; 0.1569 0.9138 0.4734; 0.9988 0.4993 0.7249; 0.1610 0.7499 0.7206; 0.0016 0.6678 0.9691; 0.1675 0.9162 0.9661; 0.3329 0.0014 0.2191; 0.5006 0.2485 0.2171; 0.3330 0.1755 0.4696; 0.5084 0.4150 0.4677; 0.3326 0.9969 0.7205; 0.5006 0.2408 0.7220; 0.3329 0.1660 0.9703; 0.4991 0.4177 0.9723; 0.3336 0.5015 0.2210; 0.4948 0.7508 0.2204; 0.3336 0.6775 0.4806; 0.5096 0.9146 0.4708; 0.3215 0.5059 0.7179; 0.5069 0.7503 0.7198; 0.3340 0.6682 0.9597; 0.4992 0.9165 0.9692; 0.6660 0.9962 0.2162; 0.8329 0.2401 0.2191; 0.6678 0.1640 0.4693; 0.8316 0.4156 0.4689; 0.6699 0.9988 0.7236; 0.8326 0.2500 0.7204; 0.6661 0.1658 0.9704; 0.8310 0.4170 0.9710; 0.6577 0.5061 0.2179; 0.8385 0.7484 0.2190; 0.6696 0.6662 0.4612; 0.8343 0.9151 0.4648; 0.6744 0.5060 0.7215; 0.8357 0.7525 0.7208; 0.6669 0.6688 0.9780; 0.8344 0.9164 0.9747"}}, "run_times": ["one route's r²SCAN+rVV10 relaxations and elastic bands in our DFT code, with starts and steps from PET-MAD (96 atoms): 1,556 s on 8 vCPUs (Intel Xeon).", "a search for paths with PET-MAD, and its r²SCAN+rVV10 saddles in our DFT code, 2 runs (96 atoms): 2,210 to 3,372 s each on 16 vCPUs (AMD EPYC).", "r²SCAN+rVV10 single points in our DFT code, with a search for lower electronic states and Bader charges (96 atoms): 1,916 s on 8 vCPUs (Intel Xeon).", "the phases, bands and saddle relaxed again in r²SCAN, in our DFT code, with steps from PET-MAD (96 atoms): 807 s on 8 vCPUs (Intel Xeon).", "r²SCAN single points in our DFT code, with a search for lower electronic states (96 atoms): 416 s on 8 vCPUs (Intel Xeon).", "the phases, bands and saddle relaxed again in PBEsol, in our DFT code, with steps from PET-MAD (96 atoms): 408 s on 8 vCPUs (Intel Xeon).", "PBEsol single points in our DFT code, with a search for lower electronic states (96 atoms): 84 s on 8 vCPUs (AMD EPYC).", "the phases, bands and saddle relaxed again in LDA, in our DFT code, with steps from PET-MAD (96 atoms): 561 s on 8 vCPUs (Intel Xeon).", "LDA single points in our DFT code, with a search for lower electronic states (96 atoms): 214 s on 8 vCPUs (Intel Xeon).", "HSE06 single points in our DFT code, with a search for lower electronic states (96 atoms): 3,570 s on 16 vCPUs (Intel Xeon).", "r²SCAN+rVV10 single points in our DFT code, with a search for lower electronic states and Berry phases (96 atoms): 866 s on 8 vCPUs (Intel Xeon).", "r²SCAN single points in our DFT code, with a search for lower electronic states and Berry phases (96 atoms): 472 s on 8 vCPUs (Intel Xeon).", "PBEsol single points in our DFT code, with a search for lower electronic states and Berry phases (96 atoms): 209 s on 8 vCPUs (Intel Xeon).", "LDA single points in our DFT code, with a search for lower electronic states and Berry phases (96 atoms): 145 s on 8 vCPUs (Intel Xeon)."]}